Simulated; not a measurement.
{"formula": "Pb12Ta9O20F29", "space_group": "I4/m", "property": "effective masses", "method": {"name": "r²SCAN without spin–orbit coupling or phonons, as the bare bands' conductivity masses, averaged over each edge's carriers at 300 K", "program": "The DFT code and BoltzTraP2 26.3.1", "known_error": "We have no test on bands as narrow as its holes', whose masses depend strongly on the functional, and whose real carriers often hop as small polarons, while in our tests the electrons' masses of 12 semiconductors were 8% off HSE06's."}, "notes": ["A carrier's mass is the harmonic mean over directions.", "The distance to the next band is the least at one k-point, among the states within 0.1 eV of the edge.", "Spin–orbit coupling on its heavy atoms can change the masses markedly.", "Values are capped at 50 mₑ. A heavier mass is only rough, and the interpolation's noise can make it far too light.", "Coordinates of k are in the reciprocal axes of the conventional cell.", "The remaining notes are on the crystal's structure and ground state.", "In a wide-gap oxide of Ti, V, Nb, Ta, Mo or W, the gap in r²SCAN is typically 0 to 15% below the measured edge of absorption, by our tests.", "With spin–orbit coupling a gap in r²SCAN is usually too narrow, so it needn't be nearer the real one than the gap without."], "caution": "Some of these results are doubtful; see the notes after them.", "structure": {"cell": {"a": 22.905, "c": 3.894}, "sites": [["Pb", "8h", 0.1025, 0.4557, 0], ["Pb", "8h", 0.2101, 0.6017, 0], ["Pb", "8h", 0.2541, 0.3279, 0], ["Ta", "2a", 0, 0, 0], ["Ta", "8h", 0.0267, 0.7665, 0], ["Ta", "8h", 0.1019, 0.1307, 0], ["O", "8h", 0.0479, 0.198, 0], ["O", "8h", 0.0437, 0.0719, 0], ["O", "8h", 0.076, 0.8313, 0], ["O", "8h", 0.2543, 0.4716, 0], ["O", "8h", 0.363, 0.6085, 0], ["F", "2b", 0, 0, 0.5], ["F", "8h", 0.0044, 0.4359, 0], ["F", "8h", 0.0185, 0.3118, 0], ["F", "8h", 0.0991, 0.7134, 0], ["F", "8h", 0.1133, 0.5765, 0], ["F", "8h", 0.1472, 0.3298, 0], ["F", "8h", 0.1672, 0.194, 0], ["F", "8h", 0.2246, 0.714, 0]], "relaxed_in": "r²SCAN", "starting_structure": "a measured one from the Crystallography Open Database"}, "values": {"electron_mass_mₑ": 2.6, "electron_masses_by_direction_mₑ": {"in the ab plane": "over 50", "along c": 0.87}, "electron_density_of_states_mass_mₑ": 5.6, "effective_density_of_conduction_states_at_300_K_per_cm3": 3.3e+20, "conduction_bottom_at": "zone-boundary point k = (0.5, 0.5, 0)", "distance_to_the_next_conduction_band_eV": 0.0, "hole_mass_mₑ": 5.5, "hole_masses_by_direction_mₑ": {"in the ab plane": "over 50", "along c": 1.9}, "hole_density_of_states_mass_mₑ": 7.5, "effective_density_of_valence_states_at_300_K_per_cm3": 5.2e+20, "valence_top_at": "zone-boundary point k = (0.5, 0.5, 0.5)", "distance_to_the_next_valence_band_eV": 0.01}, "ground_state": {"method": "r²SCAN", "program": "dft", "energy_above_hull_meV_per_atom": 0, "magnetic_order": "none"}, "notes_on_the_results": {"notes": ["Electrons, whose edge lies at the zone-boundary point k = (0.5, 0.5, 0): 20000 mₑ in the ab plane and 0.87 along c, with a harmonic mean of 2.60. Their density-of-states mass, with all bands and valleys, is 5.55 mₑ. Two bands meet at the edge, to within 5 meV.", "Holes, whose edge lies at the zone-boundary point k = (0.5, 0.5, 0.5): 2600 mₑ in the ab plane and 1.85 along c, with a harmonic mean of 5.55. Their density-of-states mass, with all bands and valleys, is 7.50 mₑ. At the edge's own wavevector, the next band lies 0.02 eV lower. Among the states within 0.1 eV of the edge, that vertical distance falls to about 0.01 eV.", "HSE06 puts the conduction bottom at zone-boundary point k = (1, 0, 0), so the electrons' masses may differ from these.", "The remaining notes are on the crystal's structure and ground state.", "The ground state's band edges weren't searched for again with spin–orbit coupling, so its gap with that may be too wide."]}, "run_times": {"this_property": ["r²SCAN single point with band energies, 5 runs (70 atoms, 12 k-points): from 11 s (bands at 2 k-points) to 8.1 min (bands at 320 k-points) on 16 vCPUs, summing to 13 min.", "BoltzTraP2, band interpolation and Boltzmann transport (70 atoms, 10 bands, 78 irreducible k-points): 2 s on 4 vCPUs (Intel Xeon).", "Together these used 3.5 vCPU-hours."]}}